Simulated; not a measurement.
{"material": "amorphous Ta₆₄Zr₂₀Ti₁₆ oxide", "family": "amorphous high-κ oxides", "design": {"base": "Ta", "second": "Zr", "second_percent": 20, "third": "Ti", "third_percent": 16, "fourth": null, "fourth_percent": 0, "nitrogen": 0}, "nominal_atomic_percent": {"O": 69.88, "Ta": 19.28, "Ti": 4.82, "Zr": 6.02}, "method": "The learned potential PET-MAD-S 1.6 cooled 6 melts of about 102 atoms (starting temperature 3900 to 4500 K) at 86 to 99 K/ps, with its pressure corrected to DFT's, to 45% of their starting temperature, and then to 300 K in a few ps. r²SCAN+rVV10 then relaxed each glass's atoms and volume at 0 K. Springs kept the hot anions from pairing. So fast a quench leaves more disorder than a real glass has, and the composition may really crystallise or unmix. VASP then calculated the cells in r²SCAN+rVV10 at one k-point, without spin. A cell counts as relaxed if no force is over 0.15 eV/Å. A learned potential proposes how the ions follow a strain or a field, and directions in which it slides are pinned. That can leave one cell's modulus a fifth too high. The moduli are Voigt's averages, an upper bound. Neighbours are counted within 1.32 times the cation's usual distance to its three nearest anions, and their means are over the cations. The mean bond length averages each kind of bond's median. The formation energy is from the elements' crystals and molecules, whose runs had their own cutoff and k-meshes, with no correction. The electrons' responses are plain r²SCAN's. The spectrum is of independent electrons on a finer mesh, with the empty bands raised by HSE06's shift. Tauc's line is fitted where α is 30,000 to 200,000 per cm, and no gap is given where it ends well below the cells' lowest transitions. The index is at 633 nm, from ε∞ in a finite field, with that spectrum's dispersion.", "check_against_measurements": {"summary": "Against measurements on dense films and bulk glasses of oxides and oxynitrides, this method's mean error, and its root-mean-square error in a change, were: density 1% low and 5% (45 cases); Young's modulus 18% low and 21% (29 cases); index 1% high and 3% (34 cases); dielectric constant κ 3% low and 37% (76 cases); Tauc gap 13% low and 23% (31 cases, and 1 with no value). Over amorphous materials of all sorts, they were 1% high and 2% for 50 bond lengths, and 1% high and 13% for 53 coordination numbers. No formation energy or thermal conductivity was compared.", "properties": {"density": {"bar": "met", "least_change_taken_as_resolved": "12%"}, "Young's modulus": {"bar": "missed, with an error in a change of 21% (23% among films), against a bar of 11% and 64% for predicting no change", "least_change_taken_as_resolved": "26%"}, "refractive index": {"bar": "missed, with an error in a change of 4.1% among films, against a bar of 3.5% and 19% for predicting no change", "least_change_taken_as_resolved": "7%"}, "dielectric constant κ": {"bar": "missed, with an error in a change of 37% (45% among films), against a bar of 15% and 90% for predicting no change", "least_change_taken_as_resolved": "57%"}, "Tauc gap": {"bar": "missed, with an error in a change of 23%, against a bar of 9% and 39% for predicting no change", "least_change_taken_as_resolved": "26%"}, "mean bond length": {"bar": "missed, with an error in a change of 2.7% among films, against a bar of 2% and 22% for predicting no change", "least_change_taken_as_resolved": "4%"}, "mean coordination number": {"bar": "missed, with an error in a change of 13% (15% among films), against a bar of 10% and 69% for predicting no change", "least_change_taken_as_resolved": "17%"}}}, "density_g_per_cm3": {"mean": 6.839, "standard_error": 0.051, "cells": 6}, "youngs_modulus_gpa": {"mean": 108.079, "standard_error": 4.836, "cells": 6}, "refractive_index": {"mean": 2.179, "standard_error": 0.014, "cells": 4}, "static_dielectric_constant": {"mean": 21.668, "standard_error": 0.773, "cells": 4}, "tauc_gap_ev": {"mean": 4.568, "standard_error": 0.025, "cells": 4}, "mean_coordination": {"mean": 5.886, "standard_error": 0.021, "cells": 6}, "mean_bond_length_angstrom": {"mean": 1.998, "standard_error": 0.003, "cells": 6}, "formation_energy_ev_per_atom": {"mean": -3.181, "standard_error": 0.006, "cells": 6}, "reuss_lower_bound_on_youngs_modulus_gpa": 95.52, "neighbours": {"O": {"Ta": {"number": 1.611, "median_distance_angstrom": 1.973}, "Ti": {"number": 0.368, "median_distance_angstrom": 1.917}, "Zr": {"number": 0.557, "median_distance_angstrom": 2.122}}, "Ta": {"O": {"number": 5.831, "median_distance_angstrom": 1.973}}, "Ti": {"O": {"number": 5.414, "median_distance_angstrom": 1.917}}, "Zr": {"O": {"number": 6.432, "median_distance_angstrom": 2.122}}}, "spectrum": {"note": "Near and below the gap it includes the defect states that so fast a quench leaves.", "photon_energy_ev": [3.6, 4.1, 4.6, 5.1, 5.6, 6.1, 6.6, 7.1, 7.6], "epsilon_2": [0.0, 0.0, 0.03, 0.915, 2.79, 4.687, 5.73, 5.892, 5.506]}, "notes_on_the_results": {"remarks": ["HSE06's highest filled and lowest empty levels at Γ, which may be a defect's, lie 4.57, 4.65, 4.38, 4.71 eV apart in the cells. It puts the six levels on each side of the gap 1.17 eV further apart, on average, than r²SCAN does.", "Tauc's line is fitted to the cells' mean r²SCAN spectrum of independent electrons, raised by that much, where α is 30,000 to 200,000 cm⁻¹. α first reaches 10,000 cm⁻¹ at 4.75 eV and 100,000 cm⁻¹ at 5.15 eV.", "The cells' own indices are 2.153, 2.169, 2.218, 2.176, and those cells' mean density is 6.855 g/cm³."]}, "run_times": ["melt and quench on the learned potential PET-MAD-S 1.6 (with VASP's single points, to correct its pressure), 6 runs (96 to 103 atoms): 7,077 to 8,104 s each on 4 vCPUs (AMD EPYC).", "r²SCAN+rVV10 relaxation in VASP, 6 runs (96 to 103 atoms): 418 to 3,386 s each on 16 vCPUs (AMD EPYC, Intel Xeon).", "r²SCAN response to a field in VASP, 4 runs (96 to 103 atoms): 2,239 to 3,453 s each on 16 vCPUs (AMD EPYC).", "r²SCAN+rVV10 force constants in VASP, 4 runs (96 to 103 atoms): 568 to 717 s each on 16 vCPUs (AMD EPYC, Intel Xeon).", "r²SCAN+rVV10 elastic constants in VASP, 6 runs (96 to 103 atoms): 928 to 1,637 s each on 16 vCPUs (AMD EPYC, Intel Xeon).", "HSE06 levels in VASP, 4 runs (96 to 103 atoms): 240 to 341 s each on 16 vCPUs (AMD EPYC, Intel Xeon).", "r²SCAN optical spectrum in VASP, 4 runs (96 to 103 atoms): 581 to 1,073 s each on 16 vCPUs (AMD EPYC, Intel Xeon)."]}